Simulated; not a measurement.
{"formula": "Na2LiAlF6", "space_group": "P2_1/c", "property": "dielectric response", "method": {"name": "r²SCAN perturbation theory, at 0 K", "program": "dft", "known_error": "In our tests against measurements, in r²SCAN, electronic permittivities of main-group and closed-shell compounds were typically 4% too high (65 crystals), and static ones under 20 were 4% off (85, mostly measured at room temperature)."}, "notes": ["The indices and the reflectance, at normal incidence, hold well below the gap and above the vibrations, and the polarisability is by Clausius and Mossotti's relation. A single permittivity is a mean over directions, and the single index and the reflectance follow from the mean electronic permittivity. The principal indices are listed lowest first, and the birefringence is their spread.", "Tensors have x along a and y in the plane of a and b, and a Born tensor is that of the atom at its site's listed position, with a row for each direction of the field. An element's sites are numbered in the structure's order.", "The listed frequencies are harmonic, at Γ and transverse, with each degenerate set given once. Stability away from Γ wasn't calculated.", "The remaining notes are on the crystal's structure and ground state.", "The gap of a halide in r²SCAN is typically 25 to 35% too narrow, by our tests."], "caution": "The crystal's structure or ground state is in some doubt; see the notes after the results.", "structure": {"cell": {"a": 5.222, "b": 5.338, "c": 9.063, "beta": 125.05}, "sites": [["Na", "4e", 0.239, 0.0468, 0.7497], ["Li", "2a", 0, 0, 0], ["Al", "2d", 0.5, 0, 0.5], ["F", "4e", 0.1816, 0.1935, 0.4605], ["F", "4e", 0.2674, 0.7225, 0.457], ["F", "4e", 0.3432, 0.0217, 0.2636]], "relaxed_in": "r²SCAN", "starting_structure": "a measured one from the Crystallography Open Database"}, "values": {"static_permittivity": 6.89, "electronic_permittivity": 1.9, "ionic_permittivity": 4.99, "refractive_index": 1.38, "principal_refractive_indices": [1.378, 1.378, 1.379], "birefringence": 0.001, "reflectance_below_the_gap": 0.025, "electronic_polarisability_Å3_per_formula_unit": 5.7, "static_permittivity_tensor": [[6.37, 0, 0.02], [0, 6.8, 0], [0.02, 0, 7.51]], "electronic_permittivity_tensor": [[1.9, 0, 0], [0, 1.9, 0], [0, 0, 1.9]], "born_charges_e": [{"site": "Na", "mean": 1.07, "tensor": [[1.07, 0.01, 0.01], [0.01, 1.07, 0.01], [0, 0.01, 1.08]]}, {"site": "Li", "mean": 1.1, "tensor": [[1.09, 0.02, -0.03], [-0.02, 1.1, 0.01], [0.02, 0.01, 1.1]]}, {"site": "Al", "mean": 2.72, "tensor": [[2.73, 0.01, 0.03], [-0.01, 2.72, -0.01], [0, -0.01, 2.72]]}, {"site": "F1", "mean": -0.99, "tensor": [[-1.11, 0.2, -0.03], [0.2, -1.01, 0.03], [-0.03, 0.03, -0.86]]}, {"site": "F2", "mean": -1.0, "tensor": [[-1.0, -0.2, -0.05], [-0.2, -1.12, -0.05], [-0.05, -0.05, -0.86]]}, {"site": "F3", "mean": -0.99, "tensor": [[-0.87, 0, 0.07], [0.01, -0.84, 0.02], [0.07, 0.02, -1.26]]}], "infrared_active_frequencies_cm-1": [99, 112, 146, 162, 170, 180, 181, 193, 210, 229, 239, 245, 259, 260, 271, 305, 315, 320, 326, 333, 348, 400, 405, 409, 424, 425, 447, 588, 588, 591, 607, 611, 642], "permittivity_that_each_adds": [0.17, 0.48, 0.02, 0.39, 0.28, 0.69, 0.17, 0.48, 0.33, 0.01, 0.02, 0.02, 0.0, 0.08, 0.0, 0.1, 0.13, 0.01, 0.43, 0.37, 0.34, 0.01, 0.01, 0.01, 0.0, 0.01, 0.0, 0.15, 0.15, 0.11, 0.01, 0.05, 0.0], "other_optical_frequencies_cm-1": [95, 120, 124, 129, 145, 147, 176, 180, 206, 210, 223, 232, 309, 323, 346, 353, 355, 356, 393, 399, 399, 477, 551, 560], "highest_polar_longitudinal_frequency_cm-1": 699}, "ground_state": {"method": "r²SCAN", "program": "dft", "energy_above_hull_meV_per_atom": 0, "magnetic_order": "none"}, "notes_on_the_results": {"notes": ["Of the 4.99 that the ions add to the mean permittivity, 0.69 comes from the vibration at 180 cm⁻¹ (kinetic energy 55% Na and 36% F), 0.48 from that at 112 cm⁻¹ (59% F, 26% Na and 14% Al) and 0.48 from that at 193 cm⁻¹ (48% Na and 44% F). The lowest vibration that adds 0.1 or more is at 99 cm⁻¹ (51% F, 36% Na and 13% Al), and adds 0.17. The polar vibrations' mean frequency, weighted by what each adds and taken over inverse squares, is 187 cm⁻¹.", "The lowest optical vibration's kinetic energy is 93% F, and the highest one's 62% Al and 32% F.", "The structure's symmetry forbids piezoelectricity.", "The remaining notes are on the crystal's structure and ground state.", "Learned potentials relaxed some other structures of this formula and put them higher, and DFT didn't calculate them, so one may still be lower."]}, "run_times": {"this_property": ["r²SCAN DFPT Γ-point phonons, permittivity and Born charges with their ground state (20 atoms, 48 k-points, further k-points of its own for the field's response): 36 s on 16 vCPUs (Intel Xeon)."]}}